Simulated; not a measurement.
{"material": "amorphous SiO₂/largely crystalline HfO₂ with an oxide layer of 50% Ra and 50% Th", "family": "dipole layers between amorphous silica and largely crystalline hafnia", "design": {"dopant": "Ra", "codopant": "Th", "share": 50}, "added_cations_1e14_per_cm2": {"Ra": 3.63, "Th": 3.63}, "method": "Learned potentials made this structure. NEP89 quenched the two films, and PET-MAD relaxed them, and then, with every mass set to 25 u, melted the middle of the stack at 5000 K, held it at 3200 K for 4.5 ps, cooled it to 1400 K in 9 ps and then to 100 K, and relaxed it. r²SCAN at 500 eV (PAW, Γ point, dipole correction) then relaxed it for up to 12 steps, towards 0.12 eV/Å. Atoms tagged 0 stayed where the potentials put them, and those tagged 2 moved as one body. The undoped stacks' and crystalline oxides' values were calculated beforehand in the DFT code, with the same PAW files. A threshold shift is the vacuum step of a blank, which is the same stack with a layer of HfO₂, less this stack's.", "check_against_measurements": "This method missed its check: for six elements, differences between mean shifts were 0.32 V off, where 0.25 was allowed and predicting no change gives 0.44. That supports a large change's direction, and not its size. The other quantities are unchecked. No measured shift was compared for Ra. No measured shift was compared for Th.", "limits": "There is no silicon channel, gate metal or fixed charge, and the layer was put at the interface by hand. The potentials have no explicit long-range electrostatics. PET-MAD's energies favour large dipoles more than r²SCAN's do, so it probably exaggerates differences between layers. The slab's free faces can set its gap. The melt's height is fixed by an assumed volume for each oxide, which the added thickness mostly repeats.", "note": "This is one small glass. Its step scatters from glass to glass by 0.6 to 1.2 V, depending on the layer, so only the mean of many is a prediction. A state's shares are as the DFT code divides it among the atoms, and another division would give other shares.", "zero_of_the_shifts": "The blank only adds HfO₂ to HfO₂, which should shift nothing, yet its vacuum step lies 0.26 ± 0.05 V from that of the stack with no layer, for an unknown cause. So the zero of these shifts is unsure by about that much, and those from the blank were mostly more negative than the measured ones.", "threshold_shift_of_all_cells_V": {"mean": -0.759, "standard_error": 0.076, "cells": 128, "mean_from_the_stack_with_no_layer": -0.494}, "r2SCAN": {"vacuum_step_hafnia_less_silica_eV": -1.005, "slab_gap_eV": 4.246, "highest_filled_state_shares": {"O": 0.95, "Si": 0.0, "Hf": 0.04, "Ra": 0.01, "Th": 0.0}, "lowest_empty_state_shares": {"O": 0.49, "Si": 0.01, "Hf": 0.39, "Ra": 0.06, "Th": 0.04}, "threshold_shift_V": -0.691, "largest_force_left_eV_per_angstrom": 0.088, "dopants": {"Ra": {"effective_coordination_number": 5.94, "oxygen_bond_angstrom": 2.789, "share_of_its_oxygens_on_Si": 0.39, "share_of_its_oxygens_on_Hf": 0.65}, "Th": {"effective_coordination_number": 5.31, "oxygen_bond_angstrom": 2.326, "share_of_its_oxygens_on_Si": 0.32, "share_of_its_oxygens_on_Hf": 0.68}}, "Si_O_Si_bridges": 43, "oxygens_on_one_Si": 10, "O_O_bonds": 0}, "structure_from_the_learned_potentials": {"cell_angstrom": [10.5, 10.5, 30.0], "elements": "O O O O O Si Si O O O O O O O Si O O Si O O O Si Si Si Si O O Si O O O Si O Si O O O O O O O Si O O O Si O Si O O Si Si O O Si O Si O O Si Si O O O Si O Si O O Si O Si O O O O Hf Hf O Hf Hf O O O O O O O O Hf O O Hf Hf O Hf O Hf Hf O O O Hf O Hf Hf O Hf O Hf O O O O Hf O Hf Hf O Hf O Hf O Hf O O O O O O O O O O O O O O O Hf Hf Hf O O O O Ra Th Ra O O Th O O O O O Th Ra Th O O Ra O", "tags": "00010000110000011110000101110100111110010010011010111110110100111001111021121221221111122221212221111121122211212212122211121112221211222121211211111111111111111111", "positions_angstrom": [[8.595, 2.858, 5.226], [7.49, 2.323, 7.536], [4.572, 2.184, 7.821], [6.5, 7.793, 13.179], [8.938, 7.068, 8.478], [7.246, 3.088, 6.127], [4.482, 1.883, 6.231], [7.182, 4.684, 6.41], [10.362, 4.787, 11.583], [4.821, 0.037, 9.454], [0.291, 10.341, 7.891], [3.583, 8.041, 5.774], [9.866, 8.601, 6.184], [5.073, 6.066, 6.338], [10.054, 2.414, 5.828], [3.255, 3.869, 12.456], [2.059, 6.636, 11.746], [4.193, 1.544, 9.245], [2.634, 0.965, 9.446], [5.875, 2.416, 5.547], [7.478, 7.368, 6.376], [3.532, 6.531, 6.378], [8.811, 2.454, 8.458], [5.988, 8.157, 11.676], [6.568, 6.095, 6.913], [8.955, 3.678, 9.478], [2.737, 8.944, 10.542], [4.133, 3.927, 11.14], [2.935, 6.519, 7.899], [3.452, 4.825, 9.934], [10.207, 0.818, 5.49], [3.209, 9.513, 6.362], [5.694, 4.222, 11.754], [9.871, 8.914, 11.646], [5.507, 9.684, 11.901], [6.303, 1.719, 12.958], [8.95, 1.126, 9.375], [2.65, 5.409, 5.565], [6.499, 6.269, 8.534], [4.503, 2.504, 10.464], [4.184, 0.282, 5.986], [2.167, 3.931, 6.106], [1.003, 5.865, 9.555], [8.343, 9.506, 8.003], [10.048, 2.59, 7.438], [7.671, 6.767, 9.531], [8.219, 3.376, 12.013], [9.527, 10.202, 8.9], [8.059, 5.69, 10.659], [0.786, 3.398, 5.402], [2.49, 8.124, 14.623], [3.109, 7.873, 11.69], [10.129, 9.445, 10.169], [4.601, 7.26, 11.423], [0.645, 6.159, 11.114], [2.064, 4.099, 7.74], [3.28, 9.943, 9.406], [3.055, 8.594, 13.143], [1.741, 9.798, 5.766], [8.914, 4.358, 10.92], [8.673, 8.107, 7.208], [3.147, 9.31, 7.964], [10.075, 7.326, 11.508], [10.04, 1.445, 13.53], [9.551, 10.431, 13.482], [3.262, 2.797, 5.701], [2.335, 5.307, 8.811], [7.047, 7.971, 10.441], [8.572, 10.138, 14.751], [6.686, 3.248, 12.66], [0.302, 9.498, 12.885], [0.245, 10.005, 6.3], [3.958, 2.81, 24.707], [6.206, 6.105, 16.725], [7.119, 9.081, 17.19], [1.517, 2.809, 24.768], [6.666, 9.524, 19.143], [2.666, 4.559, 24.342], [9.166, 8.058, 22.753], [3.867, 0.398, 17.209], [0.078, 6.308, 23.243], [9.207, 9.814, 24.704], [0.478, 7.991, 19.152], [9.382, 5.674, 18.902], [10.423, 6.221, 21.103], [2.861, 9.873, 20.632], [4.453, 4.439, 18.49], [9.206, 2.813, 24.706], [6.765, 2.811, 24.76], [2.665, 1.058, 24.341], [6.446, 1.061, 22.942], [0.803, 3.68, 14.698], [7.912, 4.56, 24.335], [4.24, 4.658, 20.52], [1.516, 9.807, 24.766], [0.079, 2.81, 23.237], [9.169, 1.067, 22.75], [1.095, 5.328, 15.796], [4.128, 0.892, 20.536], [1.561, 6.748, 17.3], [4.959, 6.396, 21.194], [6.778, 4.812, 20.016], [2.665, 8.057, 24.343], [8.576, 1.891, 16.332], [1.036, 8.806, 17.283], [5.328, 6.311, 23.233], [6.442, 4.561, 22.944], [7.913, 8.06, 24.335], [4.966, 0.192, 15.563], [2.792, 3.459, 17.821], [3.918, 1.061, 22.756], [2.269, 4.287, 19.927], [6.766, 6.311, 24.759], [3.959, 9.813, 24.713], [9.678, 8.111, 20.631], [3.917, 8.065, 22.756], [3.922, 8.162, 20.619], [7.915, 1.061, 24.333], [1.194, 1.06, 22.952], [0.081, 9.808, 23.237], [2.97, 9.241, 17.759], [1.025, 5.85, 19.172], [3.108, 4.833, 16.234], [5.328, 2.81, 23.234], [9.048, 3.091, 20.156], [9.607, 8.401, 16.633], [3.046, 1.704, 18.984], [1.192, 4.561, 22.956], [1.518, 6.308, 24.774], [3.961, 6.311, 24.71], [2.907, 6.734, 19.612], [6.766, 9.811, 24.761], [8.131, 0.391, 18.768], [7.974, 8.048, 19.639], [9.163, 4.566, 22.751], [3.914, 4.565, 22.753], [9.207, 6.31, 24.715], [4.914, 2.788, 21.019], [1.194, 8.055, 22.954], [8.77, 10.389, 16.882], [5.327, 9.812, 23.238], [8.587, 4.834, 20.638], [5.282, 0.585, 18.695], [6.444, 8.062, 22.944], [8.564, 9.758, 12.268], [10.342, 9.816, 21.178], [4.941, 5.656, 14.083], [4.139, 6.751, 17.458], [6.905, 2.879, 18.29], [0.97, 4.28, 17.72], [5.16, 8.112, 18.985], [8.19, 6.835, 17.31], [0.164, 0.106, 17.497], [6.965, 3.951, 14.114], [2.952, 1.981, 16.432], [1.597, 6.776, 14.511], [5.452, 9.806, 21.003], [9.132, 3.293, 14.723], [2.38, 1.77, 13.675], [6.285, 10.112, 13.877], [9.467, 5.293, 15.886], [3.855, 7.738, 15.442], [0.323, 1.322, 19.728], [1.703, 9.308, 15.37]]}, "structure_after_r2SCAN": {"cell_angstrom": [10.5, 10.5, 30.0], "elements": "O O O O O Si Si O O O O O O O Si O O Si O O O Si Si Si Si O O Si O O O Si O Si O O O O O O O Si O O O Si O Si O O Si Si O O Si O Si O O Si Si O O O Si O Si O O Si O Si O O O O Hf Hf O Hf Hf O O O O O O O O Hf O O Hf Hf O Hf O Hf Hf O O O Hf O Hf Hf O Hf O Hf O O O O Hf O Hf Hf O Hf O Hf O Hf O O O O O O O O O O O O O O O Hf Hf Hf O O O O Ra Th Ra O O Th O O O O O Th Ra Th O O Ra O", "tags": "00010000110000011110000101110100111110010010011010111110110100111001111021121221221111122221212221111121122211212212122211121112221211222121211211111111111111111111", "positions_angstrom": [[8.595, 2.858, 5.226], [7.49, 2.323, 7.536], [4.572, 2.184, 7.821], [6.599, 7.893, 13.172], [8.938, 7.068, 8.478], [7.246, 3.088, 6.127], [4.482, 1.883, 6.231], [7.182, 4.684, 6.41], [10.365, 4.873, 11.597], [4.841, 0.041, 9.435], [0.291, 10.341, 7.891], [3.583, 8.041, 5.774], [9.866, 8.601, 6.184], [5.073, 6.066, 6.338], [10.054, 2.414, 5.828], [3.276, 3.838, 12.455], [2.119, 6.677, 11.741], [4.227, 1.555, 9.257], [2.663, 0.991, 9.419], [5.875, 2.416, 5.547], [7.478, 7.368, 6.376], [3.532, 6.531, 6.378], [8.811, 2.454, 8.458], [6.042, 8.257, 11.693], [6.568, 6.095, 6.913], [8.973, 3.699, 9.46], [2.733, 8.945, 10.483], [4.155, 3.924, 11.147], [2.935, 6.519, 7.899], [3.446, 4.809, 9.926], [10.207, 0.818, 5.49], [3.209, 9.513, 6.362], [5.706, 4.271, 11.749], [9.919, 9.028, 11.684], [5.581, 9.786, 11.902], [6.375, 1.816, 12.998], [8.954, 1.13, 9.371], [2.65, 5.409, 5.565], [6.499, 6.269, 8.534], [4.583, 2.531, 10.437], [4.184, 0.282, 5.986], [2.167, 3.931, 6.106], [1.013, 5.896, 9.567], [8.343, 9.506, 8.003], [10.048, 2.59, 7.438], [7.662, 6.802, 9.53], [8.247, 3.442, 11.989], [9.527, 10.202, 8.9], [8.088, 5.738, 10.65], [0.786, 3.398, 5.402], [2.641, 8.375, 14.575], [3.148, 7.935, 11.666], [10.134, 9.439, 10.157], [4.654, 7.349, 11.445], [0.682, 6.238, 11.133], [2.064, 4.099, 7.74], [3.294, 9.967, 9.39], [3.073, 8.769, 13.043], [1.741, 9.798, 5.766], [8.942, 4.406, 10.894], [8.673, 8.107, 7.208], [3.147, 9.31, 7.964], [10.146, 7.426, 11.599], [10.086, 1.7, 13.492], [9.585, 10.687, 13.416], [3.262, 2.797, 5.701], [2.335, 5.307, 8.811], [7.061, 8.021, 10.42], [8.632, 10.416, 14.708], [6.724, 3.342, 12.672], [0.346, 9.726, 12.863], [0.245, 10.005, 6.3], [4.353, 3.445, 24.74], [6.464, 6.706, 16.706], [7.401, 9.59, 17.207], [1.912, 3.444, 24.8], [7.012, 10.099, 19.153], [3.061, 5.194, 24.374], [9.561, 8.693, 22.786], [4.207, 0.942, 17.277], [0.472, 6.943, 23.276], [9.602, 10.449, 24.736], [0.752, 8.584, 19.132], [9.692, 6.222, 18.955], [10.791, 6.842, 21.134], [3.261, 10.491, 20.668], [4.892, 5.003, 18.49], [9.601, 3.448, 24.738], [7.16, 3.446, 24.793], [3.06, 1.693, 24.373], [6.841, 1.696, 22.975], [0.964, 3.984, 14.862], [8.307, 5.195, 24.367], [4.835, 5.248, 20.514], [1.911, 10.442, 24.799], [0.474, 3.445, 23.27], [9.564, 1.702, 22.782], [1.265, 5.654, 15.938], [4.522, 1.504, 20.57], [1.772, 7.236, 17.311], [5.344, 7.043, 21.22], [7.076, 5.4, 20.091], [3.06, 8.692, 24.376], [8.724, 2.325, 16.179], [1.285, 9.32, 17.248], [5.722, 6.946, 23.266], [6.837, 5.196, 22.976], [8.308, 8.695, 24.368], [5.055, 0.527, 15.549], [3.176, 4.03, 17.951], [4.313, 1.696, 22.788], [2.77, 4.97, 19.947], [7.161, 6.946, 24.791], [4.354, 10.448, 24.745], [10.027, 8.73, 20.654], [4.312, 8.7, 22.789], [4.282, 8.767, 20.626], [8.31, 1.696, 24.365], [1.589, 1.695, 22.984], [0.476, 10.443, 23.269], [3.22, 9.802, 17.664], [1.379, 6.43, 19.235], [3.355, 5.351, 16.346], [5.723, 3.445, 23.267], [9.422, 3.717, 20.307], [9.858, 8.885, 16.618], [3.376, 2.283, 19.099], [1.587, 5.196, 22.988], [1.913, 6.943, 24.806], [4.356, 6.946, 24.742], [3.203, 7.453, 19.584], [7.161, 10.446, 24.794], [8.489, 0.933, 18.711], [8.293, 8.643, 19.725], [9.558, 5.202, 22.783], [4.309, 5.2, 22.786], [9.602, 6.945, 24.747], [5.371, 3.374, 21.082], [1.589, 8.69, 22.987], [9.032, 10.89, 16.811], [5.722, 10.446, 23.27], [8.917, 5.457, 20.7], [5.651, 1.191, 18.715], [6.838, 8.697, 22.977], [8.609, 9.916, 12.242], [10.726, 10.409, 21.217], [4.91, 5.772, 14.064], [4.426, 7.333, 17.422], [7.343, 3.428, 18.332], [1.28, 4.746, 17.883], [5.458, 8.742, 18.952], [8.468, 7.333, 17.323], [0.45, 0.644, 17.349], [7.031, 4.131, 14.07], [3.318, 2.535, 16.537], [1.798, 6.994, 14.541], [5.856, 10.415, 21.03], [9.304, 3.708, 14.58], [2.418, 1.862, 13.984], [6.333, 10.217, 13.92], [9.636, 5.688, 15.923], [4.082, 8.11, 15.311], [0.647, 1.879, 19.699], [1.865, 9.592, 15.273]]}, "run_times": ["melt and quench of 2 cells with the learned potential PET-MAD, 64 runs (164 atoms): 2,146 to 8,077 s each on 4 vCPUs (AMD EPYC, Intel Xeon).", "r²SCAN relaxation, 128 runs (164 atoms): 296 to 2,464 s each on 16 vCPUs (AMD EPYC, Intel Xeon).", "HSE06 single point, 4 runs (164 atoms): 992 to 1,272 s each on 16 vCPUs (Intel Xeon)."]}